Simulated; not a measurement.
{"formula": "SrCo2Ge2", "space_group": "I4/mmm", "property": "vacancy", "of": {"defect": "Ge vacancy", "charge": 0}, "method": {"name": "r²SCAN supercell, relaxed in a fixed cell", "program": "dft", "known_error": "In 25 pure metals the vacancy's energy was 0.3 eV from the measured one on average and up to 1.1 eV off; no alloy or metallic compound was checked, and of magnetic compounds only two oxides, whose O vacancies were 0.3 and 0.9 eV too high."}, "notes": ["It is in an antiferromagnetic supercell of 60 atoms that repeats every 10.7 Å.", "In the compound the chemical potential of Ge is at most its element's, and wherever it is lower, the vacancy costs less by as much.", "The remaining notes are on the crystal's structure and ground state.", "r²SCAN can give a metal moments that are too large, or that the real one lacks, and can choose the wrong order."], "caution": "The crystal's structure or ground state is in some doubt; see the notes after the results.", "values": {"formation_energy_with_its_atom_put_in_its_element_eV": 2.93, "the_same_with_no_atom_moved_eV": 3.15, "element_as": "Ge (space group Fd-3m)", "change_of_net_moment_muB": 0.0}, "structure": {"cell": {"a": 4.095, "c": 10.686}, "sites": [["Sr", "2a", 0, 0, 0], ["Co", "4d", 0, 0.5, 0.25], ["Ge", "4e", 0, 0, 0.3599]], "relaxed_in": "r²SCAN", "starting_structure": "a calculated one from the Materials Project"}, "ground_state": {"method": "r²SCAN", "program": "dft", "energy_above_hull_meV_per_atom": 0, "magnetic_order": "antiferromagnetic"}, "notes_on_the_results": {"notes": ["Relaxing moves the nearest atoms: 4 Co by between 0.85 Å inwards and 0.09 Å outwards. The distances that shorten by 0.4 Å or more, to under 3.6 Å, are 1 Co–Co from 2.89 to 2.33 Å, 1 Co–Co from 2.90 to 2.47 Å and 1 Co–Co from 4.09 to 2.71 Å.", "A learned potential (PET-OMat) gave DFT its first guess. It also pushed the atoms around this vacancy to look for other minima, and the lowest that it reached in that way led DFT to the form that counts. Such a search can miss a still lower one. Also relaxed: the same site from its first guess, 0.15 eV higher (its largest move is Co's 0.08 Å). That comparison is only on the relaxation's coarser k-points.", "The remaining notes are on the crystal's structure and ground state.", "In its magnetic order, a distortion strains the crystal by up to 0.3%, which is averaged out in the structure that is given."]}, "run_times": {"this_property": ["The learned potential PET-OMat, relaxations of a supercell with a vacancy (59 atoms, 1 defect position): 32 s on 16 vCPUs (AMD EPYC).", "r²SCAN relaxation in a fixed cell, 3 runs (16 k-points, spin-polarised): from 3.0 min to 4.2 min (both of those: 59 atoms, 6 steps) on 16 vCPUs (AMD EPYC), summing to 11 min.", "r²SCAN single point, 3 runs (spin-polarised): from 34 s (10 atoms, 864 k-points) to 17 min (59 atoms, 144 k-points) on 16 vCPUs (AMD EPYC), summing to 21 min.", "r²SCAN single point (10 atoms, 96 k-points, spin-polarised): 17 s on 4 vCPUs (AMD EPYC).", "Together these used 8.6 vCPU-hours.", "Its runs, timed or not, include those on the perfect crystal, but not any shared ones behind its element's energy."]}}